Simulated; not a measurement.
{"formula": "LiVSi2O6", "space_group": "C2/c", "property": "electronic permittivity and Born charges", "method": {"name": "HSE06 perturbation theory, with the ions held, on the structure from r²SCAN+U (U = 1 eV on V), in its magnetic order", "program": "dft", "known_error": "In our tests of HSE06 on 15 magnetic insulators, beside four in which it gave no value or didn't finish, the electronic permittivity was typically 6% from the measured one, and no crystal's mean error was much over 10%, except in two compounds of Eu, whose values were 20 and 51% too high."}, "notes": ["The indices and the reflectance, at normal incidence, hold well below the gap and above the vibrations, and the polarisability is by Clausius and Mossotti's relation. A single permittivity is a mean over directions, and the single index and the reflectance follow from the mean electronic permittivity. The principal indices are listed lowest first, and the birefringence is their spread.", "Tensors have x along a and y in the plane of a and b, and a Born tensor is that of the atom at its site's listed position, with a row for each direction of the field. An element's sites are numbered in the structure's order.", "The structure's stability wasn't tested in HSE06.", "The remaining notes are on the crystal's structure and ground state.", "In our tests on oxides, the gap in r²SCAN with a U missed measured ones by 0.5 eV on average, and was about as often too wide as too narrow.", "r²SCAN+U can choose the wrong magnetic order, or give one to a crystal that really has none."], "structure": {"cell": {"a": 9.647, "b": 8.597, "c": 5.32, "beta": 109.63}, "sites": [["Li", "4e", 0, 0.2402, 0.25], ["V", "4e", 0, 0.5933, 0.25], ["Si", "8f", 0.2025, 0.0909, 0.7289], ["O", "8f", 0.1176, 0.4122, 0.1581], ["O", "8f", 0.1288, 0.2597, 0.6675], ["O", "8f", 0.1444, 0.0007, 0.4425]], "relaxed_in": "r²SCAN+U (U = 1 eV on V)", "starting_structure": "a measured one from the Crystallography Open Database"}, "values": {"electronic_permittivity": 3.09, "refractive_index": 1.76, "principal_refractive_indices": [1.726, 1.769, 1.782], "birefringence": 0.056, "reflectance_below_the_gap": 0.076, "electronic_polarisability_Å3_per_formula_unit": 10.2, "electronic_permittivity_tensor": [[3.16, 0, -0.06], [0, 3.13, 0], [-0.06, 0, 3.0]], "born_charges_e": [{"site": "Li", "mean": 1.14, "tensor": [[1.02, 0, -0.02], [0, 1.18, 0], [0.04, 0, 1.23]]}, {"site": "V", "mean": 3.42, "tensor": [[3.74, 0, -0.45], [0, 3.62, 0], [-0.38, 0, 2.89]]}, {"site": "Si", "mean": 3.55, "tensor": [[3.59, -0.7, 0.11], [-0.46, 3.55, -0.3], [0.02, -0.07, 3.5]]}, {"site": "O1", "mean": -1.95, "tensor": [[-2.29, 0.47, -0.25], [0.46, -1.63, -0.16], [-0.22, -0.15, -1.92]]}, {"site": "O2", "mean": -2.01, "tensor": [[-2.11, 1.13, 0.08], [1.03, -2.6, 0.04], [0.11, -0.02, -1.32]]}, {"site": "O3", "mean": -1.87, "tensor": [[-1.57, 0.32, 0.3], [0.27, -1.72, -0.69], [0.27, -0.71, -2.32]]}]}, "ground_state": {"method": "r²SCAN+U", "program": "dft", "energy_above_hull_meV_per_atom": 0, "magnetic_order": "antiferromagnetic"}, "run_times": {"this_property": ["HSE06 single point (20 atoms, 24 k-points, spin-polarised): 3.1 min on 16 vCPUs (AMD EPYC).", "HSE06 DFPT permittivity and Born charges with their ground state (20 atoms, 24 k-points, further k-points of its own for the field's response, spin-polarised): 4.2 min on 32 vCPUs (AMD EPYC).", "Together these used 3.1 vCPU-hours."]}}